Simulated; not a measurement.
{"formula": "V2CrPd9", "space_group": "P4/mmm", "property": "orbital make-up of the electronic states", "method": {"name": "r²SCAN, with Löwdin's projections of the states", "program": "our DFT code", "known_error": "In our tests on 61 crystals, our DFT code and VASP agreed within 0.05 eV on a centre and 1 point on a share nine times in ten, but another choice of orbitals often changes a share by 10 to 60% of itself, and typically moves a centre by 0.1 eV, or by 0.3 for an early metal's d and 0.7 for a metal's p."}, "notes": ["Our DFT code projects the states on free atoms' orbitals, made orthogonal by Löwdin's method, and our own script averages over energy, so counts and shares are approximate.", "A shell's centre is the mean energy of the middle 80% of its filled states, over all its element's atoms, and its marks are the means around their 10% and 90% points. Its count includes its share of the bonds, so a formally empty shell has one too.", "Energies are from the Fermi level, and states are counted down to −12 eV, or −17 for V 3d and Cr 3d. A shell may have gaps between its marks, so its centre is a mean and needn't be a level. Weight in a distant band can pull a mark far out, and the centre too.", "Densities of states are of both spins, and are converged to about 5%, except beside narrow peaks and in dips. Those at the Fermi level are averaged over about 0.1 eV, so beside a steep edge they take in its tail.", "The rest of the states lies in shells that aren't named, such as most elements' outer s, or in no orbital, as between the atoms. Most metals' empty p shells aren't projected on, so their neighbours' counts and shares take in part of that weight.", "The remaining notes are on the crystal's structure and ground state.", "r²SCAN can give a metal moments that are too large, or that the real one lacks, and can choose the wrong order."], "structure": {"cell": {"a": 3.874, "c": 11.723}, "sites": [["V", "2g", 0, 0, 0.3296], ["Cr", "1a", 0, 0, 0], ["Pd", "1c", 0.5, 0.5, 0], ["Pd", "2e", 0, 0.5, 0.5], ["Pd", "2h", 0.5, 0.5, 0.3356], ["Pd", "4i", 0, 0.5, 0.1705]], "relaxed_in": "r²SCAN", "starting_structure": "a calculated one from the Alexandria database"}, "values": {"filled_shells": {"V 3d": {"electrons_per_atom": 3.7, "centre_eV": -2.01, "lower_mark_eV": -4.7, "upper_mark_eV": -0.2}, "Cr 3d": {"electrons_per_atom": 4.8, "centre_eV": -1.71, "lower_mark_eV": -4.3, "upper_mark_eV": -0.3}, "Pd 4d": {"electrons_per_atom": 9.3, "centre_eV": -3.03, "lower_mark_eV": -4.9, "upper_mark_eV": -0.9}}, "states_at_the_fermi_level_per_eV_per_atom": 0.86, "mean_states_per_eV_per_atom_in_ranges_from_the_fermi_level": {"−1.5 to 0 eV": 1.17, "−0.3 to 0 eV": 1.1, "0 to 0.3 eV": 0.84, "0 to 1.5 eV": 0.61}, "shares_at_the_fermi_level_percent": {"Pd 4d": 50, "V 3d": 32, "Cr 3d": 9, "the rest": 10}, "states_at_the_fermi_level_per_eV_per_atom_of_its_element": {"V 3d": 1.65, "Cr 3d": 0.9, "Pd 4d": 0.57}}, "ground_state": {"method": "r²SCAN", "program": "our DFT code", "energy_above_hull_meV_per_atom": 0, "magnetic_order": "antiferromagnetic"}, "notes_on_the_results": {"notes": ["Within 1.5 eV of the Fermi level the density of states, per eV and atom and averaged over about 0.1 eV, is highest (1.45) at −0.50 eV. Within 1.5 eV of the Fermi level it is lowest (0.45) at +1.05 eV."]}, "run_times": {"this_property": ["Our DFT code, r²SCAN single point with density of states (24 atoms, 7×7×7 k-mesh, 12×12×12 k-mesh for the density of states, spin-polarised): 2.5 min on 16 vCPUs (AMD EPYC)."]}}